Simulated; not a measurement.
{"formula": "ZrMnGa", "space_group": "Imma", "property": "relaxed structure and formation energy", "method": {"name": "r²SCAN", "program": "dft", "known_error": "On magnetic metals in our tests, it missed measured formation enthalpies by 0.08 eV per atom and volumes by 2% on average. Its competing phases and elements may have used any of our builds. Put on one zero, their energies agreed within 0.13 meV per atom in nine of ten, but about one magnetic run in fifty ended in another state."}, "notes": ["A learned potential took the relaxation's first steps, and DFT finished it. No distortion of lower symmetry was looked for, except any that an order of spins or orbitals brings, so the crystal may be unstable against one.", "The hull is built from a list of measured and predicted phases of these elements, in the same method. Most of those were relaxed by a learned potential and then loosely by DFT, which in a few left the potential's cell as it was.", "In our tests the cohesive energies of 22 transition metals missed by 0.4 eV per atom on average, and a compound carries its elements' errors in proportion.", "The states at the Fermi level are averaged over about 0.1 eV.", "The formation energy is relative to ω-Zr (lower in r²SCAN than its usual form), antiferromagnetic δ-Mn (lower in r²SCAN than its usual form) and α-Ga.", "r²SCAN can give a metal moments that are too large, or that the real one lacks, and can choose the wrong order.", "r²SCAN's large moments on Mn made several metals' volumes over 5% too large in our tests."], "caution": "Some of these results are doubtful; see the notes after them.", "values": {"formation_energy_eV_per_atom": -0.445, "energy_above_hull_meV_per_atom": 38, "cohesive_energy_eV_per_atom": 4.36, "band_gap_eV": 0.0, "states_at_fermi_level_per_eV_per_atom": 0.66, "unenhanced_sommerfeld_coefficient_mJ_per_K2_per_mol_of_atoms": 1.56, "density_g_per_cm3": 7.01, "volume_Å3_per_atom": 17.05, "magnetic_order": "ferrimagnetic", "kind_of_order_is_decided_in_this_method": false, "net_moment_μB_per_formula_unit": 2.5, "dimensions_of_bonding": 3, "is_polar": false, "nearest_neighbours_Å": {"Mn–Ga": 2.61, "Zr–Mn": 3.03}, "neighbours": {"Zr": "6 Mn (2 at 3.03 and 4 at 3.10 Å), 6 Ga (2 at 3.05 and 4 at 3.09 Å) and 4 Zr (2 at 3.20 and 2 at 3.23 Å)", "Mn": "4 Ga at 2.61 Å, 2 Mn at 2.65 Å and 6 Zr (2 at 3.03 and 4 at 3.10 Å) [icosahedron]", "Ga": "4 Mn at 2.61 Å, 2 Ga at 2.65 Å and 6 Zr (2 at 3.05 and 4 at 3.09 Å) [icosahedron]"}, "lowest_mixture_of_other_formulas": [{"formula": "ZrGa", "space_group": "I4_1/amd", "share_of_atoms": 0.667, "formation_energy_eV_per_atom": -0.724, "structure_is_from": "the Materials Project"}, {"formula": "Mn", "share_of_atoms": 0.333}], "energy_above_that_mixture_meV_per_atom": 38}, "structure": {"cell": {"a": 5.3, "b": 5.292, "c": 7.293}, "sites": [["Zr", "4e", 0, 0.25, 0.6231], ["Mn", "4c", 0.25, 0.25, 0.25], ["Ga", "4a", 0, 0, 0]], "relaxed_in": "r²SCAN", "before_relaxation": {"source": "a calculated one from the Alexandria database", "space_group": "Imma", "cell": {"a": 5.163, "b": 5.256, "c": 7.181}, "sites": [["Zr", "4e", 0, 0.25, 0.6161], ["Mn", "4c", 0.25, 0.25, 0.25], ["Ga", "4a", 0, 0, 0]]}}, "notes_on_the_results": {"notes": ["Another structure of this formula, one from the Materials Project in space group Amm2, lies 8 meV per atom above the crystal.", "The magnetic order is undecided, since the lowest states are too close to rank with confidence."]}, "run_times": {"relaxation_and_ground_state": ["The learned potential PET-OMat, first guess at the structure, which DFT may not use (6 atoms): 8 s on 4 vCPUs (AMD EPYC).", "r²SCAN single point, 2 runs (6 atoms, spin-polarised): 16 s (5×5×5 k-mesh) and 47 s (432 k-points, light settings) on 4 vCPUs (AMD EPYC).", "r²SCAN relaxation, 7 runs (spin-polarised): from 10 s (6 atoms, 7×7×7 k-mesh, 4 steps) to 43 s (24 atoms, 96 k-points, 6 steps) on 16 vCPUs (AMD EPYC), summing to 3.0 min.", "r²SCAN single point, 4 runs (spin-polarised): from 13 s (6 atoms, 432 k-points, light settings) to 21 s (6 atoms, 8×8×8 k-mesh, light settings) on 4 vCPUs (AMD EPYC), summing to 66 s.", "r²SCAN single point, 11 runs (spin-polarised): from 8 s (12 atoms, 216 k-points, light settings) to 51 s (12 atoms, 500 k-points) on 16 vCPUs, summing to 3.6 min.", "r²SCAN single point with band energies (6 atoms, 10×10×10 k-mesh, bands at 326 k-points, spin-polarised): 16 s on 16 vCPUs (AMD EPYC).", "Together these used 2.0 vCPU-hours."]}}